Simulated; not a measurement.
{"film": "amorphous In–Ga oxide (In:Ga = 1:5)", "defect": "one H in an oxygen vacancy", "method": "Plane-wave PAW DFT in VASP 6.6.1, with the potentials In_d, Ga_d_GW, Zn, O and H, at 450 eV, in a periodic amorphous cell of about 72 metal atoms, made self-consistent at the one k-point (¼, ¼, ¼). Each run begins with a rough one in PBEsol, which in a charged cell gives a BRMIX warning, as it starts from neutral atoms. Every run is a single point at a structure that r²SCAN relaxed in our DFT code, in a cell that a learned potential had quenched. A defect's structure is a minimum from a search about one site. It needn't be the lowest there, nor its charge the stable one. The cell has one defect for about 100 O, and a uniform background cancels any charge. Its O are matched to the perfect film's by the least movement, which also names any vacant site, and a distance from the defect is from the nearest of that site and its H. r²SCAN and LAK are meta-GGAs, and HSE06 is a screened hybrid. A shift is a core electron's binding energy, as XPS sees it, less its element's mean in the perfect cell. An initial-state shift has no hole, and is that of the depth of r²SCAN's 1s level, for the metals too. A shift with the hole comes from the cost in total energy of taking an electron from one atom's O 1s, In 3d, Ga 2p or Zn 2p shell and out of the cell, while the valence electrons relax, without spin, and the atoms and the other core electrons are held. That cost less the 1s level's depth is set against its mean over eight O, or two atoms of that metal, drawn at random from the perfect cell, and the difference is added to the initial-state shift. A defect's cell is aligned with the perfect one on the levels of the half of the atoms that lie furthest from the defect. The atoms described are any hydroxyl's O, the nearest metal to any H on metal and, where electrons are trapped, the nearby metal or pair of metals whose spheres gain most s electrons in r²SCAN. Beside an H, those must also match the metals that hold the electrons in our DFT code. If that leaves no O or no metal, the most changed one is added, which is that within 4 Å whose 1s level the defect moves most, up or down. In, Ga and Zn count as bonded to O within 2.65, 2.35 and 2.5 Å, and to H within 2.45, 2.2 and 2.25, and H to O within 1.3.", "film's_making": "The film is modelled by 8 cubic, periodic and stoichiometric cells of 180 atoms, with no surface and no hydrogen of their own. A learned potential cooled each from a melt, at 10 K/ps from 1,900 to 700 K, at no pressure. r²SCAN relaxed the cells to zero pressure, though a cube keeps a shear stress of about 1 GPa, and aged them: it put a vacancy (neutral, and +2) or a proton at each O, or a hydride beside each metal atom, relaxed, undid that and relaxed again, and kept any form that was over 0.04 eV lower with no O–O or metal–metal bond. A wider search can still find lower ones. A sputtered or ALD film isn't made so, and its structure may differ.", "known_errors": "An initial-state shift can have the wrong sign beside a defect: in our first 450 or so defects, r²SCAN's hole added 0.4 to 1.0 eV at a hydroxyl, and took 0.3 to 1.0 eV from a metal with trapped electrons, 0.2 ± 0.1 from a hydride's metal and 0.1 ± 0.2 from an O beside a vacancy. Beside a charged defect that was alone, with no free carriers, the shifts would be roughly 0.2 eV higher for each positive charge and lower for each negative one, which can be 100% of them, and that isn't added. The few drawn atoms leave the zero of the shifts with a hole unsure by about 0.04 eV, or 8% of a shift of 0.5 eV. In five defects' cells, a cutoff of 600 eV or four k-points moved r²SCAN's shifts by at most 0.01 eV, or 2% of their mean size. Between gases, such shifts were within about 5% of those of PySCF with all electrons, though each metal had only two or three gases. No larger cell was tried, and no second code has repeated a film.", "lab_check": "Against hydroxyls' measured O 1s shifts in eight crystalline hydroxides and oxyhydroxides, r²SCAN's were 14% (0.16 eV) off on average, mostly too small, which passes our bar of 25%. LAK's and HSE06's were 12% off. In amorphous InGaZnO₄, ZnGa₂O₄ and ZnAl₂O₄, seven separations of O 1s from a metal's line, less the same in that metal's own oxide, were 92% (0.23 eV) off in r²SCAN, which misses that bar, though the sources themselves scatter by 0.1 to 0.3 eV. The shifts of metal–metal bonds in GaSe and InSe had the right sign and were 33% too small, but are too few for a test. No shift at a vacancy or a hydride was checked.", "series": "XPS shifts: single H atoms in oxygen vacancies in amorphous In–Ga oxide (In:Ga = 1:5)", "cell": {"name": "cell 5, site 128, from a later search", "atoms_with_no_defect": "In12 Ga60 O108", "side_Å": 12.96, "film's_density_g/cm³": 5.5}, "charge": "−1", "hydrogen_is": "H on metal", "metals_about_the_vacant_site_in_the_perfect_film": "InGa2", "atoms_within_4_Å_of_the_defect_or_described_below,_by_their_numbers_in_this_cell,_xyz_in_Å": "the vacant site: 1.32 1.39 -0.18; H 179: 0.00 0.00 0.00; Ga 26: 2.69 1.92 0.34; In 2: 0.20 1.48 1.15; In 0: 0.48 -1.65 1.04; O 88: 2.51 2.87 -1.35; Ga 66: 0.63 2.89 -1.70; O 140: -1.61 -1.52 0.91; O 120: -0.67 2.71 -0.43; O 147: -0.21 -1.10 -2.24; O 122: 0.59 -0.14 2.54; Ga 20: -1.59 -1.85 -0.98; O 150: 2.17 -1.47 -0.25; Ga 44: 1.59 -1.38 -1.98; O 160: 4.20 0.80 -0.07; O 132: 0.26 1.58 -2.94; O 161: -2.55 -0.32 -1.62; Ga 22: -1.28 0.40 -2.87; O 142: -0.17 -3.14 -0.53; O 74: 3.57 2.72 1.84; O 151: 0.82 3.55 2.28; Ga 17: 3.76 -0.90 0.43; O 91: -1.43 2.09 2.40; O 169: 2.54 -0.23 -3.08; Ga 25: 3.65 2.74 -2.84; Ga 15: -2.84 -1.21 2.19; O 83: 0.61 4.76 -1.87; O 73: 3.67 -0.47 2.24; Ga 54: 1.56 0.93 -4.13", "about_this_form": ["A wider search in r²SCAN has since found a lower form at this site and charge.", "Its H is bonded as at charge +1, and metals nearby trap the two further electrons. Except in Ga-rich films with no In, such forms nearly always lie over their site's form at +1 in HSE06, even with the Fermi level at the conduction edge.", "The film doesn't go back once this defect is undone, so its changes include a lasting rearrangement."], "atoms": [{"line": "O 1s of atom 140", "is": "the most changed O within 4 Å", "neighbours_(and_how_many_O_each_metal_has)": "Ga at 1.80 Å (4 O), Ga at 1.92 Å (5 O), In at 2.10 Å (5 O)", "from_the_defect_Å": 2.4, "in_the_perfect_film": "Ga at 1.91 Å (4 O), Ga at 2.00 Å (5 O), In at 2.18 Å (5 O), In at 2.33 Å (6 O)", "moved_from_there_Å": 0.91, "initial-state_shift_in_r²SCAN_eV": -0.5, "of_which_the_change_from_the_perfect_film_eV": -1.06, "shift_with_the_hole_eV": {"r²SCAN": -0.54, "LAK": -0.57, "HSE06": -0.55}}, {"line": "In 3d of atom 2", "is": "a metal with a share of the trapped electrons", "neighbours": "O at 2.15, 2.17, 2.19 and 2.44 Å; H at 1.89 Å; nearest metal Ga at 2.66 Å", "from_the_defect_Å": 1.74, "in_the_perfect_film": "O at 2.05, 2.08, 2.11, 2.13, 2.33 and 2.65 Å; nearest metal Ga at 3.08 Å", "moved_from_there_Å": 0.54, "s_electrons_gained_in_r²SCAN": 0.07, "initial-state_shift_in_r²SCAN_eV": -0.05, "of_which_the_change_from_the_perfect_film_eV": -0.11, "shift_with_the_hole_eV": {"r²SCAN": -0.53, "LAK": -0.59, "HSE06": -0.59}}, {"line": "Ga 2p of atom 26", "is": "a metal with a share of the trapped electrons", "neighbours": "O at 1.91, 1.92 and 1.95 Å; nearest metal In at 2.66 Å", "from_the_defect_Å": 1.57, "in_the_perfect_film": "O at 1.82, 1.83, 1.84 and 1.86 Å; nearest metal Ga at 2.86 Å", "moved_from_there_Å": 0.42, "s_electrons_gained_in_r²SCAN": 0.15, "initial-state_shift_in_r²SCAN_eV": 0.03, "of_which_the_change_from_the_perfect_film_eV": -0.03, "shift_with_the_hole_eV": {"r²SCAN": -0.46, "LAK": -0.49, "HSE06": -0.47}}], "other_atoms_within_4_Å": {"columns": "the atom (and its neighbours), its distance from the defect in Å, its initial-state shift in r²SCAN, and the change in that from the perfect film, in eV", "rows": ["In 0 (5 O and 1 H, was 5 O) 2.01 0.05 -0.36", "O 88 (Ga3) 2.23 0.79 0.35", "Ga 66 (4 O, was 5 O) 2.24 0.62 0.47", "O 120 (InGa2) 2.40 0.06 0.28", "O 147 (Ga3) 2.51 -0.10 -0.06", "O 122 (In2Ga) 2.61 -0.35 -0.32", "Ga 20 (5 O) 2.63 -0.15 -0.15", "O 150 (InGa2) 2.64 0.56 0.02", "Ga 44 (4 O) 2.89 0.14 0.01", "O 160 (InGa2) 2.94 0.23 -0.06", "O 132 (Ga3) 2.96 0.42 0.26", "O 161 (Ga3) 3.04 -0.34 0.01", "Ga 22 (5 O) 3.17 -0.23 0.01", "O 142 (InGa2) 3.19 -0.46 -0.37", "O 74 (In2Ga2) 3.31 0.24 -0.20", "O 151 (In2Ga2) 3.32 -0.22 0.07", "Ga 17 (4 O) 3.40 0.01 0.12", "O 91 (InGa2) 3.49 -0.53 -0.25", "O 169 (InGa2) 3.54 0.25 0.04", "Ga 25 (4 O) 3.78 0.03 0.21", "Ga 15 (4 O) 3.79 0.14 -0.21", "O 83 (Ga3) 3.84 0.93 0.23", "O 73 (InGa2) 3.85 0.21 0.08", "Ga 54 (4 O) 3.98 -0.10 0.12"]}, "initial-state_shifts_in_r²SCAN_of_the_cell's_107_O": {"mean_change_from_the_perfect_film_of_the_16_within_4_Å_eV": -0.06, "greatest_eV": {"here": 1.0, "at_the_same_sites_in_the_perfect_film": 0.7}, "number_over_+0.8_eV": {"here": 2, "at_the_same_sites_in_the_perfect_film": 0}}, "rough_addition_to_the_shifts_beside_the_defect_if_it_were_alone,_with_no_background_or_free_carriers,_as_a_point_charge_in_the_film's_calculated_static_permittivity_eV": -0.22, "mean_seconds_for_one_hole_on_16_vCPUs,_with_the_last_two_starting_from_r²SCAN's_orbitals": {"the start in PBEsol": 294, "r²SCAN": 423, "LAK": 503, "HSE06": 2825}, "run_times": ["r²SCAN ground state, with core levels and field gradients, in VASP, 2 runs (180 atoms): 736 to 899 s each on 16 vCPUs (AMD EPYC).", "single points with a core hole in r²SCAN, then LAK, then HSE06, in VASP, 3 runs (180 atoms): 3,754 to 4,380 s each on 16 vCPUs (AMD EPYC, Intel Xeon).", "LAK ground state, with core levels and field gradients, in VASP (180 atoms): 669 s on 16 vCPUs (Intel Xeon).", "HSE06 ground state, with core levels and field gradients, in VASP (180 atoms): 3,662 s on 16 vCPUs (AMD EPYC)."]}